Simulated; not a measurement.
{"formula": "Tl2PbO4", "space_group": "Fd-3m", "property": "spin–orbit splittings at the band edges", "method": {"name": "r²SCAN with spin–orbit coupling", "program": "dft", "known_error": "In our tests on 11 semiconductors with no atom heavier than tellurium, r²SCAN's split-off energies were typically 5% under the measured ones (in Carrier and Wei, arXiv:cond-mat/0403409), while its gaps are usually too narrow, and its spin splittings have had only one test against measurement (Sakano et al., arXiv:1205.3005)."}, "notes": ["The bands, and so the gap, were made self-consistent with spin–orbit coupling, with no atom moved.", "The crystal has an inversion, which with time reversal keeps every level twofold, so no band's spins are split.", "Coordinates of k are in the reciprocal axes of the conventional cell.", "The remaining notes are on the crystal's structure and ground state.", "The gap in r²SCAN is typically 20 to 30% too narrow, by our tests."], "structure": {"origin_choice": 2, "cell": {"a": 9.766}, "sites": [["Tl", "16c", 0, 0, 0], ["Pb", "8b", 0.375, 0.375, 0.375], ["O", "32e", 0.2346, 0.2346, 0.2346]], "relaxed_in": "r²SCAN", "starting_structure": "a calculated one, made by putting other elements into a structure from the Materials Project or the Crystallography Open Database and relaxing it with the learned potential PET-OMat"}, "values": {"r²SCAN_gap_without_the_coupling_eV": 1.53, "r²SCAN_gap_with_the_coupling_eV": 1.51, "valence_top_at": "near k = (1, 0.17, 0.17)", "conduction_bottom_at": "near k = (0.57, 0.47, 0.45)", "valence_spin_splitting_meV": 0, "valence_spin_splitting_coefficient_α_eV_Å": 0, "conduction_spin_splitting_meV": 0, "conduction_spin_splitting_coefficient_α_eV_Å": 0}, "ground_state": {"method": "r²SCAN", "program": "dft", "energy_above_hull_meV_per_atom": 29, "magnetic_order": "none"}, "notes_on_the_results": {"notes": ["Without the coupling, neither edge is a threefold level that lies clear of the other bands, so no split-off energy is given."]}, "run_times": {"this_property": ["r²SCAN+SOC single point with band energies (14 atoms, 4×4×4 k-mesh, with a search for the band edges over many further k-points): 22 s on 16 vCPUs (Intel Xeon)."]}}